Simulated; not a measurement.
{"property": "core-level binding energies and their shifts (XPS)", "surface": "hydroxylated wurtzite ZnO(10-10), with 3.0 terminal OH, 3.0 bridging OH and 3.0 H₂O per nm²", "species": "What this step leaves on the surface.", "step": "First ligand exchange, on hydroxylated wurtzite ZnO(10-10), with 3.0 terminal OH, 3.0 bridging OH and 3.0 H₂O per nm²: InMe₃ binds at O–H and loses Me as CH₄", "equation": "O–H* + InMe₃ → O–InMe₂* + CH₄", "notation": "A star marks what is bound to the surface. Me is methyl.", "molecules": ["InMe₃, trimethylindium (TMIn)", "CH₄, methane"], "structure_from": "r²SCAN+rVV10 in our DFT code relaxed it, after a search with a learned potential. In that functional the step's energy is -2.15 eV, where a negative one is downhill. That doesn't show that the step occurs, and the product may have lower forms.", "series": ["Core levels after a step on several surfaces: InMe₃ binds at X–H and loses Me as CH₄, changing the surface", "Core levels after a step on hydroxylated wurtzite ZnO(10-10), with 3.0 terminal OH, 3.0 bridging OH and 3.0 H₂O per nm²: MMe₃ binds at O–H and loses Me as CH₄, changing the central atom M"], "slab": "The slab was cut from the bulk crystal, with 4 bilayers, of which the lowest 2 are held. Water was partly split on it, at places that were sought with the learned potential PET-MAD and ranked in r²SCAN+rVV10. Its back has the same ending, which is held too. Here its cell has 80 O, 64 Zn, 37 H, In and 2 C in all, on 1.34 nm², which makes 0.75 of the added species per nm².", "definition": "A binding energy is the energy that takes one electron out of that atom's core shell, with the other electrons relaxed and the nuclei held, as in the main line of an X-ray photoelectron spectrum (XPS). It counts from the clean face's vacuum level, with the substrate's own lines held where they are on the clean face, as spectra are aligned in practice. A measured spectrum counts from the sample's Fermi level, and so lies several eV lower, so it's the distances between the lines here, the substrate's included, that compare with one. A shift is this line less the other, so that a positive one is a higher binding energy. Its initial-state part is the change in the depth of the shell's Kohn–Sham level without a hole, and its final-state part is the rest, which is negative where the hole is better screened. Satellites, multiplets and vibrations are left out.", "method": "Plane-wave PAW DFT in VASP 6.6.1, in r²SCAN, HSE06 and PBEsol, all on that one structure, with a cutoff of 450 eV, real-space projectors, Gaussian smearing of 0.05 eV, the Γ point, and the Coulomb kernel cut off across the vacuum. The PAW files are O, Zn, H, In_d and C. Each energy is the difference of two self-consistent total energies, with and without the hole (ΔSCF). The hole is spherical and has no spin, and the rest of the core is frozen. The runs have no spin. The electron leaves the slab. Our own classical correction turns the thin slab, with a hole in every cell, into a thick solid with one hole. It treats the hole as a charge in a layered dielectric (after Komsa and Pasquarello, Phys. Rev. Lett. 110, 095505, 2013), whose permittivity is the slab's own answer to a field in r²SCAN. With a hole the bands' fillings are held, with few or no empty bands, so VASP's warnings of too few bands and of their order are expected. The energy is minimised until a step gains under 3 meV, or for at most 16 steps (twice, if those still gain over 30), in PBEsol from the ground state's orbitals, and then in each other functional from the last one's. That aims at the state which grows out of the ground state, though where the hole pulls an empty level down, electrons can drift into it. Charges are Bader's, from critic2, and count the hole's own. They're only a rough guide to a shift, since a hole makes its atom's basin swell, and the border between two atoms of one element moves easily. So a species' gain of Bader electrons overstates what the hole draws from the slab, most of all where its atom is bonded to the surface. A bond here is a distance within about 0.4 Å of the sum of two covalent radii.", "scale": "The calculation gives only differences, so each functional is made to match one measured line of each element, which no shift depends on: In 3d5/2 at 443.9 eV from the Fermi level in indium (as given by the X-Ray Data Booklet), with HSE06 made to match r²SCAN on InMe3 gas instead; C 1s at 290.84 eV in CH4 gas (as given by Wang and Chong, 2025); O 1s at 539.9 eV in H2O gas (as given by Ozaki et al., 2016); Zn 2p3/2 at 1021.8 eV from the Fermi level in zinc (as given by the X-Ray Data Booklet), with HSE06 made to match r²SCAN on ZnMe2 gas instead. ", "known_errors": "Our lab check was on OH, water and small molecules on oxides, half of them on TiO₂. r²SCAN missed 14 measured shifts between two lines of one element in one sample by 0.30 eV on average, or 11% of their mean size (HSE06 by 0.31 eV and PBEsol by 0.29 eV), and by 1.1 at most, and had the right sign in 14 of the 14 of 0.2 eV or more. It missed 4 distances between lines of unlike elements by 0.34 eV on average, or 0.16% (HSE06 by 0.26 eV and PBEsol by 0.53 eV), and by 0.5 at most. That met our own marks. It had no case like this one, with such a species on this sort of substrate, so these values' errors may be larger. The scale of In and Zn is set in a metallic crystal, and carries over to other materials less well. On such scales r²SCAN's binding energies of gases were off from measurements by -0.1 to +0.1 eV for Sn, -1.2 to -0.3 eV for Ti, -1.1 to -0.3 eV for Cr, +0.3 to +0.4 eV for Fe and +0.2 to +0.9 eV for Co (at most 0.3%), and no other element was tested. A distance between such a line and another element's has that error too, and shifts between like compounds should be surer. On the molecules by which we chose the PAW files, r²SCAN's shifts differed on average from those of all-electron PySCF, whose whole core relaxes, by 0.04 eV for In (2%; 3 molecules; 0.08 eV in the final-state part alone), 0.05 eV for C (1%; 10 molecules; 0.03 eV in the final-state part alone), 0.03 eV for O (2%; 8 molecules; 0.05 eV in the final-state part alone) and 0.14 eV for Zn (6%; 3 molecules; 0.29 eV in the final-state part alone). In tests on a few insulators and semiconductors, a line moved by 0.03 eV on average and 0.16 at most with the holes twice as far apart, at the same coverage (21 holes, in PBEsol); by 0.03 eV on average and 0.10 at most with a thicker slab (9 holes, in PBEsol); by 0.01 eV on average and 0.08 at most with a finer k-mesh (15 holes, in PBEsol); by 0.03 eV on average and 0.13 at most with a cutoff of 600 eV and exact projectors (9 holes, in r²SCAN). Between our thin slabs of one compound, the distance of the substrate's own lines from each other varies by up to about 0.4 eV (0.7 in SrTiO₃). No shift of a surface species from a free molecule was checked against measurements, and such a one also has the error of the face's vacuum level. The lines are for this coverage, and include the field of the species in the other cells. In three PBEsol tests outside metals, a quarter of the coverage moved a line by 0.14 to 0.37 eV, or 14 to 27% of the species' change to the vacuum level. A line also depends on its structure: bonds 0.02 Å shorter moved one molecule's Hf 4f by 0.22 eV.", "doubts_on_the_structure": ["Each line's atom is described by its bonds in the structure that was used."], "substrate": {"about": "Its own lines are of a hole on one atom near the clean slab's middle, which is only 6 Å under its outermost atoms, moved by their initial-state shifts to the mean of that element's atoms there.", "binding_energy_eV": {"Zn 2p3/2": {"r²SCAN": 1025.69, "HSE06": 1025.85, "PBEsol": 1025.55}, "O 1s": {"r²SCAN": 534.95, "HSE06": 534.95, "PBEsol": 535.05}}, "electronic_permittivity_in_the_slab's_middle_in_r²SCAN": 4.3, "change_of_the_vacuum_level_from_the_clean_face's_in_r²SCAN_eV": -0.14}, "lines": [{"line": "In 3d5/2", "atom": "In1", "which_is": "In in C2H6In, bonded to 2 C, and to 2 O of the surface", "atoms_like_it_with_itself": 1, "bond_lengths_ang": {"C": [2.14, 2.15], "surface O": [2.14, 2.24]}, "height_over_the_clean_face's_outermost_heavy_atom_ang": 1.5, "binding_energy_eV": {"r²SCAN": 449.4, "HSE06": 449.49, "PBEsol": 449.3}, "shifts": [{"from": "free InMe3's In bonded to 3 C", "eV": {"r²SCAN": -1.09, "HSE06": -1.01, "PBEsol": -1.21}, "initial-state_part_in_r²SCAN_eV": -0.11, "final-state_part_in_r²SCAN_eV": -0.98}], "in_r²SCAN": {"bader_charge_without_and_with_the_hole_e": [1.42, 1.82], "species'_gain_of_bader_electrons_with_the_hole": 0.22, "correction_for_the_hole's_images_already_included_eV": 3.04}}, {"line": "C 1s", "atom": "C2", "which_is": "C in C2H6In, bonded to 3 H and In", "atoms_like_it_with_itself": 2, "bond_lengths_ang": {"H": [1.09, 1.09, 1.09], "In": [2.14]}, "height_over_the_clean_face's_outermost_heavy_atom_ang": 2.1, "binding_energy_eV": {"r²SCAN": 288.66, "HSE06": 288.77, "PBEsol": 288.67}, "shifts": [{"from": "free InMe3's C bonded to 3 H and In", "eV": {"r²SCAN": -0.69, "HSE06": -0.62, "PBEsol": -0.8}, "initial-state_part_in_r²SCAN_eV": 0.23, "final-state_part_in_r²SCAN_eV": -0.92}], "in_r²SCAN": {"bader_charge_without_and_with_the_hole_e": [-0.4, -1.2], "species'_gain_of_bader_electrons_with_the_hole": 0.13, "correction_for_the_hole's_images_already_included_eV": 3.12}}, {"line": "O 1s", "atom": "O3", "which_is": "surface O bonded to H and Zn, and to In of the species", "atoms_like_it_with_itself": 1, "bond_lengths_ang": {"H": [0.98], "Zn": [1.94], "species In": [2.14]}, "hydrogen_bonds": ["donated to O, 1.81 Å from the H"], "height_over_the_clean_face's_outermost_heavy_atom_ang": 0.0, "binding_energy_eV": {"r²SCAN": 535.66, "HSE06": 535.67, "PBEsol": 535.64}, "shifts": [{"from": "the substrate's own line", "eV": {"r²SCAN": 0.7, "HSE06": 0.72, "PBEsol": 0.59}, "initial-state_part_in_r²SCAN_eV": -0.25, "final-state_part_in_r²SCAN_eV": 0.95}], "in_r²SCAN": {"bader_charge_without_and_with_the_hole_e": [-1.32, -0.83], "correction_for_the_hole's_images_already_included_eV": 2.82}}, {"line": "O 1s", "atom": "O4", "which_is": "surface O bonded to H and Zn, and to In of the species", "atoms_like_it_with_itself": 1, "bond_lengths_ang": {"H": [0.97], "Zn": [1.96], "species In": [2.24]}, "hydrogen_bonds": ["accepted from O, 1.87 Å from the H"], "height_over_the_clean_face's_outermost_heavy_atom_ang": 0.1, "binding_energy_eV": {"r²SCAN": 536.58, "HSE06": 536.61, "PBEsol": 536.52}, "shifts": [{"from": "the substrate's own line", "eV": {"r²SCAN": 1.62, "HSE06": 1.66, "PBEsol": 1.47}, "initial-state_part_in_r²SCAN_eV": 0.44, "final-state_part_in_r²SCAN_eV": 1.18}], "in_r²SCAN": {"bader_charge_without_and_with_the_hole_e": [-1.29, null], "correction_for_the_hole's_images_already_included_eV": 2.84}}], "agreement_of_the_functionals": {"shifts_whose_sign_they_agree_on": 4, "shifts_whose_sign_they_disagree_on": 0, "their_mean_span": "0.17 eV, or 17% of the shifts' mean size"}, "clean_face's_top_atoms'_binding_energies_in_r²SCAN_eV": ["O bonded to H and Zn, 0.0 Å deep: 536.17", "O bonded to 2 H and Zn, 0.0 Å deep: 537.30", "O bonded to H and 3 Zn, 1.6 Å deep: 536.60", "O bonded to 3 Zn, 1.6 Å deep: 534.72", "O bonded to 4 Zn, 2.6 Å deep: 534.95"], "structure": {"about": "In Å, with z along the outward normal. The atoms with lines are numbered, and the rest of the species and the slab's nearest atoms follow.", "cell_ang": [[12.903, 0.0, 0.0], [0.0, 10.392, 0.0], [0.0, 0.0, 27.0]], "atoms": ["In1 0.00 0.00 0.00", "C2 -0.05 2.08 0.53", "O3 1.55 -0.03 -1.47", "O4 -1.68 -0.05 -1.47", "C -0.10 -2.05 0.64", "H -1.09 -2.29 1.03", "H 0.65 -2.28 1.40", "H 0.10 -2.68 -0.24", "H 0.67 2.32 1.31", "H 0.20 2.65 -0.37", "H -1.05 2.37 0.86", "H -2.56 0.02 -1.07", "H 1.64 -0.94 -1.84", "H -1.60 -1.72 -2.32", "Zn 1.65 1.08 -3.06", "Zn -1.58 0.98 -3.14", "H 1.56 4.19 -1.93", "H 0.44 5.11 -1.32", "O 1.66 -2.22 -3.11", "H -1.52 3.52 -2.32", "O -1.57 -2.24 -3.16", "O 1.42 5.09 -1.52", "O 0.03 0.42 -4.08", "O -1.24 5.08 -1.51", "O -3.20 0.41 -4.09", "O 1.65 3.00 -3.10", "O 3.27 0.43 -4.05", "H -1.78 5.25 -0.74", "H 4.66 0.02 -0.78", "O -4.97 -0.11 -1.54", "Zn 0.13 -1.54 -4.06", "O -1.57 2.98 -3.15", "H -4.87 -1.02 -1.98", "Zn -3.26 -1.56 -4.09", "Zn 3.19 -1.54 -4.04"]}, "run_times": ["the ground state of a slab in VASP, in PBEsol and then r²SCAN and then HSE06, with its answer to a field (184 atoms): 4,130 s on 16 vCPUs (AMD EPYC).", "a core hole of a slab in VASP, in PBEsol and then r²SCAN and then HSE06, 4 runs (184 atoms): 2,753 to 3,958 s each on 16 vCPUs (AMD EPYC)."]}